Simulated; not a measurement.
{"film": "amorphous In–Zn oxide (In:Zn = 1:1)", "defect": "an oxygen vacancy", "method": "Plane-wave PAW DFT in VASP 6.6.1, with the potentials In_d, Ga_d_GW, Zn, O and H, at 450 eV, in a periodic amorphous cell of about 72 metal atoms, made self-consistent at the one k-point (¼, ¼, ¼). Each run begins with a rough one in PBEsol, which in a charged cell gives a BRMIX warning, as it starts from neutral atoms. Every run is a single point at a structure that r²SCAN relaxed in our DFT code, in a cell that a learned potential had quenched. A defect's structure is a minimum from a search about one site. It needn't be the lowest there, nor its charge the stable one. The cell has one defect for about 100 O, and a uniform background cancels any charge. Its O are matched to the perfect film's by the least movement, which also names any vacant site, and a distance from the defect is from the nearest of that site and its H. The O K edge is the absorption of X-rays by one O's 1s electron, in the dipole approximation, as the mean of three polarisations. The cell is made self-consistent, without spin, with a whole 1s electron or half of one taken from that O and from the cell, in the meta-GGA r²SCAN or LAK. With that density held, the empty levels are found at four special k-points. A line's energy is its level, plus the cost in total energy of the whole hole in the same functional, plus one constant for each method, which puts crystalline ZnO's highest peak at 537.6 eV, the median of seven published spectra, which span 1.1 eV. Lines are Gaussians, 1 eV wide at half height, and there are no vibrations or excitations of a second electron. Everything is for 528 to 548 eV. The edge is where the cross-section first reaches 0.25 Mb, the mean energy is weighted by it, and a peak is a maximum that stands out by 3% of the highest. An initial-state shift is the depth of r²SCAN's 1s level with no hole, less the mean in the perfect cell. For that, the levels of the half of the atoms that lie furthest from the defect are aligned with the perfect cell's. The O is the hydroxyl's, or at a vacancy the one within 4 Å whose level the vacancy changes most, up or down. It's compared with the O at the same site of the perfect film. A film's spectrum would be the mean over all its O. In, Ga and Zn count as bonded to O within 2.65, 2.35 and 2.5 Å, and to H within 2.45, 2.2 and 2.25, and H to O within 1.3.", "film's_making": "The film is modelled by 7 cubic, periodic and stoichiometric cells of 162 atoms, with no surface and no hydrogen of their own. A learned potential cooled each from a melt, at 10 K/ps from 1,900 to 700 K, at no pressure. 5 more of this film's cells were dropped for beginning to crystallise. r²SCAN relaxed the cells to zero pressure, though a cube keeps a shear stress of about 1 GPa, and aged them: it put a vacancy (neutral, and +2) or a proton at each O, or a hydride beside each metal atom, relaxed, undid that and relaxed again, and kept any form that was over 0.04 eV lower with no O–O or metal–metal bond. A wider search can still find lower ones. A sputtered or ALD film isn't made so, and its structure may differ.", "known_errors": "At three sites in r²SCAN with a whole hole, a 3×3×3 mesh in place of the four k-points changed the cross-section by 1% on average, and moved the edge and peaks by at most 0.1 eV, though a faint peak can come or go. No larger cell was tried, and no second code has repeated a spectrum.", "lab_check": "Six measured peaks of crystalline β-Ga₂O₃, In₂O₃ and Mg(OH)₂ were compared with our nearest ones. On the scale that we had fixed beforehand, from the highest peaks of ZnO and MgO, r²SCAN's with a whole hole were 1.0 eV off on average, or 30% of the peaks' spacing, which misses our bar of 15%. That matched different peaks of MgO, so after seeing the spectra we set the scale here on ZnO alone. On it the miss is 0.5 eV (15%) with a whole hole in either functional, which is no fresh test. Half a hole does as well on the oxides, but gives no separate first peak in the hydroxide. The heights weren't checked, and we found no measured spectrum of a film like these or of a defect.", "series": "O K edges: oxygen vacancies in amorphous In–Zn oxide (In:Zn = 1:1)", "cell": {"name": "cell 3, site 90", "atoms_with_no_defect": "In36 Zn36 O90", "side_Å": 12.68, "film's_density_g/cm³": 6.32}, "charge": "0", "metals_about_the_vacant_site_in_the_perfect_film": "InZn3", "atoms_within_4_Å_of_the_defect_or_described_below,_by_their_numbers_in_this_cell,_xyz_in_Å": "the vacant site: 0.00 0.00 0.00; In 34: 1.35 -0.57 0.20; Zn 64: -0.98 0.67 1.22; O 113: -1.13 0.64 -1.88; Zn 69: -0.29 2.20 -0.91; Zn 66: -1.63 -1.16 -1.41; O 86: 0.06 2.35 1.08; O 104: 2.01 0.11 -2.02; O 142: -2.88 0.78 0.56; O 112: 2.82 1.13 0.52; O 101: -0.25 -2.04 -2.54; O 88: -0.31 -3.21 0.69; O 81: 2.19 -2.38 -0.73; O 130: -0.92 0.47 3.17; O 143: 1.95 -1.40 2.32; In 20: 0.32 0.22 -3.38; O 129: -2.90 -1.98 -0.25; Zn 59: 1.99 2.36 1.76; Zn 46: 1.07 0.07 3.51; O 106: 1.29 3.18 -1.53; In 32: 0.50 -3.51 -1.36; Zn 43: -3.28 1.62 -1.22; In 31: -2.22 -2.84 1.50; O 146: -2.03 3.07 -1.39; In 14: 3.09 1.96 -1.48", "about_this_form": ["In r²SCAN this form's highest filled level lies 0.3 to 0.7 eV under the conduction edge. "], "O": "atom 113", "is": "the most changed O within 4 Å", "neighbours_(and_how_many_O_each_metal_has)": "Zn at 1.92 Å (4 O), Zn at 2.02 Å (4 O), In at 2.13 Å (6 O), Zn at 2.45 Å (5 O)", "from_the_defect_Å": 2.28, "in_the_perfect_film": "Zn at 1.95 Å (4 O), Zn at 1.97 Å (5 O), Zn at 2.16 Å (5 O), In at 2.17 Å (6 O)", "moved_from_there_Å": 0.62, "initial-state_shift_in_r²SCAN_eV": -0.18, "of_which_the_change_from_the_perfect_film_eV": 0.46, "absorption_in_the_perfect_film": {"cross-section_in_Mb_at_every_0.5_eV_from_528_eV": {"r²SCAN, whole hole": "0.00 0.00 0.00 0.01 0.03 0.06 0.15 0.27 0.35 0.45 0.62 0.80 0.84 0.81 0.78 0.66 0.62 0.70 0.77 0.77 0.78 0.78 0.70 0.64 0.60 0.63 0.67 0.64 0.57 0.46 0.38 0.38 0.40 0.39 0.36 0.33 0.30 0.27 0.25 0.26 0.29", "r²SCAN, half a hole": "0.00 0.00 0.01 0.03 0.06 0.13 0.22 0.30 0.38 0.50 0.65 0.75 0.79 0.86 0.81 0.72 0.74 0.84 0.87 0.87 0.89 0.86 0.83 0.75 0.74 0.83 0.88 0.86 0.72 0.57 0.51 0.50 0.49 0.46 0.43 0.39 0.34 0.30 0.29 0.31 0.34", "LAK, whole hole": "0.00 0.00 0.00 0.01 0.03 0.07 0.17 0.28 0.35 0.46 0.64 0.79 0.79 0.77 0.74 0.62 0.60 0.68 0.73 0.73 0.75 0.74 0.67 0.60 0.57 0.60 0.65 0.62 0.54 0.44 0.38 0.38 0.39 0.38 0.36 0.32 0.29 0.27 0.25 0.26 0.29"}, "peaks_in_eV_(and_Mb)": {"r²SCAN, whole hole": "533.8 (0.84), 538.2 (0.79), 541.0 (0.67)", "r²SCAN, half a hole": "534.5 (0.86), 537.9 (0.89), 541.1 (0.89)", "LAK, whole hole": "533.7 (0.81), 538.2 (0.76), 541.0 (0.65)"}, "edge_eV": {"r²SCAN, whole hole": 531.4, "r²SCAN, half a hole": 531.16, "LAK, whole hole": 531.35}, "mean_energy_eV": {"r²SCAN, whole hole": 538.53, "r²SCAN, half a hole": 538.71, "LAK, whole hole": 538.51}}, "absorption_with_the_defect": {"cross-section_in_Mb_at_every_0.5_eV_from_528_eV": {"r²SCAN, whole hole": "0.00 0.00 0.00 0.01 0.03 0.07 0.13 0.26 0.44 0.68 0.96 1.11 1.02 0.79 0.64 0.53 0.47 0.55 0.69 0.74 0.72 0.70 0.63 0.55 0.48 0.46 0.46 0.45 0.41 0.38 0.35 0.32 0.31 0.33 0.36 0.39 0.39 0.36 0.36 0.36 0.39", "r²SCAN, half a hole": "0.00 0.00 0.01 0.04 0.08 0.12 0.22 0.33 0.48 0.70 1.00 1.22 1.11 0.89 0.72 0.60 0.62 0.72 0.80 0.82 0.88 0.89 0.83 0.70 0.60 0.58 0.56 0.54 0.50 0.46 0.40 0.37 0.38 0.39 0.43 0.45 0.42 0.41 0.40 0.42 0.46", "LAK, whole hole": "0.00 0.00 0.00 0.01 0.03 0.07 0.15 0.28 0.47 0.72 0.98 1.07 0.93 0.72 0.61 0.50 0.45 0.54 0.66 0.70 0.69 0.67 0.60 0.53 0.47 0.45 0.45 0.43 0.40 0.36 0.34 0.31 0.31 0.32 0.35 0.38 0.38 0.35 0.35 0.36 0.39"}, "peaks_in_eV_(and_Mb)": {"r²SCAN, whole hole": "533.5 (1.11), 537.4 (0.75), 545.7 (0.40)", "r²SCAN, half a hole": "533.6 (1.22), 538.3 (0.90), 545.3 (0.45)", "LAK, whole hole": "533.4 (1.07), 537.4 (0.70), 545.7 (0.39)"}, "edge_eV": {"r²SCAN, whole hole": 531.46, "r²SCAN, half a hole": 531.15, "LAK, whole hole": 531.39}, "mean_energy_eV": {"r²SCAN, whole hole": 538.31, "r²SCAN, half a hole": 538.33, "LAK, whole hole": 538.28}}, "change_from_the_perfect_film_eV": {"edge": {"r²SCAN, whole hole": 0.06, "r²SCAN, half a hole": -0.01, "LAK, whole hole": 0.05}, "mean energy": {"r²SCAN, whole hole": -0.21, "r²SCAN, half a hole": -0.38, "LAK, whole hole": -0.23}}, "run_times": ["r²SCAN ground state, with core levels and field gradients, in VASP, 2 runs (161 to 162 atoms): 647 to 693 s each on 16 vCPUs (AMD EPYC, Intel Xeon).", "r²SCAN single point with a core hole, and its absorption at that density, in VASP, 2 runs (161 to 162 atoms): 1,610 to 2,467 s each on 16 vCPUs (AMD EPYC).", "r²SCAN single point with half a core hole, and its absorption at that density, in VASP, 2 runs (161 to 162 atoms): 2,288 to 2,301 s each on 16 vCPUs (AMD EPYC).", "LAK single point with a core hole, and its absorption at that density, in VASP, 2 runs (161 to 162 atoms): 1,313 to 1,562 s each on 16 vCPUs (AMD EPYC, Intel Xeon).", "LAK ground state, with core levels and field gradients, in VASP, 2 runs (161 to 162 atoms): 721 to 778 s each on 16 vCPUs (Intel Xeon)."]}